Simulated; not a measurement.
{"formula": "V2Si2O7", "space_group": "P-1", "property": "phonon spectrum", "method": {"name": "harmonic phonons by finite displacements in r²SCAN+U", "program": "The DFT code for the forces and phonopy 4.13 for the interpolation, with our own scripts for the force constants and sums", "known_error": "In our tests of r²SCAN on magnetic insulators, mostly with a U, the highest optical frequency at Γ, without any longitudinal shift, was typically 1% from the measured one and at worst 35% (17 crystals), and the entropy, which lacks the spins' part, up to 22% too low (4)."}, "notes": ["The force constants are from frozen waves at 8 distinct wavevectors, on a superlattice that is at least 9 Å across.", "The LO–TO splitting is from Born charges and ε∞ found by perturbation theory with PBEsol+U, on the crystal as relaxed in PBEsol+U, with a U of 2.4 eV on V, so the longitudinal modes and the highest frequency are less sure than the rest.", "The optical frequencies at Γ are without the shift of the longitudinal modes.", "On a superlattice under 10 Å across the displacements may be off by 5% or more, since it has few of the long waves on which they rest.", "The sums over the modes are given whether or not the crystal survives to each temperature, and leave out anharmonicity, thermal expansion and the spins' part.", "An instability between the calculated wavevectors could be missed, as could a weak one to a uniform strain.", "The Debye temperature is that of a Debye spectrum with the same mean frequency, and can lie far from the usual one, which rests on the sound waves.", "The dispersion's lines are in the reciprocal axes of the conventional cell, and run from Γ up to the wave that doubles the primitive cell. A point with * is interpolated, which is least sure for the lowest branches, and can make a real mode imaginary. At ζ = 0 the longitudinal modes have their shift for that direction. On a superlattice under 10 Å across, a low mode with * can be off by half or more, as one was in our test of HfVGe.", "Wavevectors q are in the reciprocal axes of the conventional cell.", "The remaining notes are on the crystal's structure and ground state.", "In our tests on oxides, the gap in r²SCAN with a U missed measured ones by 0.5 eV on average, and was about as often too wide as too narrow.", "r²SCAN+U can choose the wrong magnetic order, or give one to a crystal that really has none."], "caution": "The crystal's structure or ground state is in some doubt; see the notes after the results.", "values": {"has_imaginary_modes": false, "highest_frequency_cm-1": 1280, "optical_frequencies_at_gamma_cm-1": [117, 163, 198, 230, 250, 252, 272, 274, 325, 341, 369, 385, 392, 426, 434, 479, 479, 502, 512, 551, 570, 592, 705, 839, 870, 896, 906, 929, 958, 1223], "highest_longitudinal_frequency_at_gamma_cm-1": 1279, "frequencies_at_zone_boundary_cm-1": {"q = (1/2, 1/2, 1/2)": [86, 118, 122, 180, 192, 196, 222, 230, 247, 249, 282, 302, 327, 342, 358, 400, 422, 445, 489, 494, 519, 542, 553, 560, 603, 715, 835, 893, 901, 927, 939, 988, 1226], "q = (1/2, 0, 1/2)": [89, 125, 153, 171, 188, 204, 206, 251, 261, 278, 290, 306, 316, 341, 389, 396, 426, 450, 472, 481, 528, 542, 551, 582, 607, 678, 844, 864, 913, 930, 938, 1008, 1238], "q = (0, 1/2, 0)": [95, 105, 145, 151, 185, 194, 211, 251, 265, 282, 299, 323, 329, 356, 379, 393, 438, 452, 458, 472, 487, 543, 568, 605, 618, 668, 858, 861, 906, 940, 974, 977, 1252], "q = (1/2, 0, 0)": [103, 137, 155, 161, 171, 204, 242, 253, 294, 296, 300, 321, 325, 354, 358, 379, 418, 463, 471, 474, 503, 512, 532, 574, 598, 709, 873, 873, 909, 927, 927, 1049, 1234], "q = (0, 0, 1/2)": [105, 121, 130, 162, 169, 189, 215, 240, 243, 253, 305, 320, 326, 373, 392, 413, 416, 438, 488, 494, 510, 519, 532, 610, 636, 691, 839, 890, 918, 919, 942, 953, 1255], "q = (1/2, 1/2, 0)": [111, 125, 154, 164, 178, 212, 230, 237, 245, 289, 296, 305, 305, 322, 393, 395, 435, 438, 470, 492, 507, 554, 562, 564, 618, 677, 827, 894, 903, 930, 964, 982, 1237], "q = (0, 1/2, 1/2)": [143, 148, 156, 167, 197, 200, 224, 235, 259, 265, 312, 331, 336, 360, 374, 403, 418, 433, 477, 482, 504, 508, 533, 545, 630, 722, 865, 866, 901, 925, 948, 1015, 1228]}, "dispersion_cm-1": {"(ζ, 0, 0)": {"ζ = 0": [0, 0, 0, 118, 163, 198, 230, 250, 252, 272, 276, 325, 368, 378, 392, 426, 426, 434, 479, 485, 503, 512, 551, 570, 592, 705, 847, 885, 906, 929, 958, 1026, 1234], "ζ = 1/4*": [89, 92, 114, 147, 169, 191, 227, 245, 272, 277, 292, 324, 349, 360, 389, 405, 425, 444, 469, 490, 494, 524, 540, 561, 601, 707, 856, 884, 908, 922, 946, 1039, 1234], "ζ = 1/2": [103, 137, 155, 161, 171, 204, 242, 253, 294, 296, 300, 321, 325, 354, 358, 379, 418, 463, 471, 474, 503, 512, 532, 574, 598, 709, 873, 873, 909, 927, 927, 1049, 1234]}, "(0, ζ, 0)": {"ζ = 0": [0, 0, 0, 117, 167, 198, 230, 252, 253, 272, 278, 325, 348, 374, 392, 401, 426, 434, 479, 493, 512, 541, 570, 576, 621, 705, 846, 872, 906, 929, 958, 977, 1252], "ζ = 1/4*": [65, 81, 113, 158, 162, 202, 219, 230, 258, 273, 284, 331, 339, 363, 383, 406, 433, 443, 471, 484, 499, 542, 566, 582, 625, 689, 851, 867, 906, 938, 960, 980, 1252], "ζ = 1/2": [95, 105, 145, 151, 185, 194, 211, 251, 265, 282, 299, 323, 329, 356, 379, 393, 438, 452, 458, 472, 487, 543, 568, 605, 618, 668, 858, 861, 906, 940, 974, 977, 1252]}, "(0, 0, ζ)": {"ζ = 0": [0, 0, 0, 120, 175, 198, 230, 250, 252, 272, 280, 325, 343, 380, 392, 414, 426, 434, 479, 481, 512, 512, 570, 588, 646, 705, 840, 889, 906, 927, 929, 958, 1254], "ζ = 1/4*": [65, 83, 117, 143, 159, 206, 213, 229, 255, 272, 280, 325, 336, 381, 397, 407, 430, 434, 469, 494, 510, 522, 545, 602, 644, 697, 840, 890, 910, 925, 935, 957, 1255], "ζ = 1/2": [105, 121, 130, 162, 169, 189, 215, 240, 243, 253, 305, 320, 326, 373, 392, 413, 416, 438, 488, 494, 510, 519, 532, 610, 636, 691, 839, 890, 918, 919, 942, 953, 1255]}}, "density_of_states": {"bin_width_cm-1": 100, "percent_of_modes": [2, 14, 16, 14, 14, 12, 5, 1, 6, 10, 1, 0, 3]}, "mean_frequency_cm-1": 485, "mean_frequency_by_element_cm-1": {"V": 287, "Si": 586, "O": 513}, "debye_temperature_of_the_mean_frequency_K": 931, "widest_gap_cm-1": 173, "branch_groups": [{"branches": 25, "range_cm-1": [0, 661], "kinetic_energy_percent": {"O": 62, "V": 24, "Si": 14}}, {"branches": 1, "range_cm-1": [668, 722], "kinetic_energy_percent": {"Si": 54, "O": 44}}, {"branches": 6, "range_cm-1": [827, 1050], "kinetic_energy_percent": {"O": 70, "Si": 30}}, {"branches": 1, "range_cm-1": [1223, 1280], "kinetic_energy_percent": {"O": 83, "Si": 16}}], "zero_point_energy_meV_per_atom": 90.2, "vibrational_free_energy_meV_per_atom": {"50 K": 90, "100 K": 89, "200 K": 84, "298 K": 72, "600 K": 4, "1000 K": -137}, "vibrational_entropy_J_per_K_mol_atoms": {"50 K": 0.5, "100 K": 2.7, "200 K": 8.7, "298 K": 14.4, "600 K": 27.9, "1000 K": 39.5}, "isochoric_heat_capacity_J_per_K_mol_atoms": {"50 K": 1.5, "100 K": 5.4, "200 K": 12.1, "298 K": 16.3, "600 K": 21.8, "1000 K": 23.7}, "isochoric_specific_heat_at_298_K_J_per_g_K": 0.664, "mean_on_site_force_constant_N_per_m": {"V": 300, "Si": 717, "O": 332}, "rms_displacement_along_one_axis_at_298_K_Å": {"V": 0.062, "Si": 0.061, "O": 0.085}, "rms_displacement_along_one_axis_at_0_K_Å": {"V": 0.038, "Si": 0.04, "O": 0.056}, "rms_displacement_by_axis_at_298_K_Å": {"V": {"a": 0.062, "b": 0.058, "c": 0.065}, "Si": {"a": 0.058, "b": 0.061, "c": 0.067}, "O": {"a": 0.084, "b": 0.084, "c": 0.088}}}, "structure": {"cell": {"a": 4.639, "b": 5.112, "c": 5.32, "alpha": 105.67, "beta": 96.41, "gamma": 97.98}, "sites": [["V", "2i", 0.4905, 0.3236, 0.6914], ["Si", "2i", 0.095, 0.7724, 0.7707], ["O", "1a", 0, 0, 0], ["O", "2i", 0.2252, 0.4027, 0.3922], ["O", "2i", 0.2888, 0.9319, 0.6031], ["O", "2i", 0.2901, 0.5921, 0.9131]], "relaxed_in": "r²SCAN+U (U = 1 eV on V)", "starting_structure": "a calculated one from the Alexandria database"}, "ground_state": {"method": "r²SCAN+U", "program": "dft", "energy_above_hull_meV_per_atom": 44, "magnetic_order": "antiferromagnetic"}, "notes_on_the_results": {"notes": ["The zone's boundary is listed only where a wave doubles the cell. The softest mode there has 74% of its kinetic energy on O, 16% on V and 10% on Si. O moves furthest.", "The forces are those of its calculated antiferromagnetic order at 0 K.", "The remaining notes are on the crystal's structure and ground state.", "Learned potentials relaxed some other structures of this formula and put them higher, and DFT didn't calculate them, so one may still be lower."]}, "run_times": {"this_property": ["r²SCAN+U single point, 163 runs (spin-polarised): from 23 s (22 atoms, 144 k-points) to 1.9 min (44 atoms, 72 k-points) on 16 vCPUs (AMD EPYC), summing to 2.5 h.", "PBEsol+U single point, 3 runs (22 atoms, spin-polarised): from 8 s (50 k-points) to 22 s (168 k-points) on 16 vCPUs (AMD EPYC), summing to 39 s.", "PBEsol+U single point, 2 runs (22 atoms, 24 k-points, spin-polarised, light settings): 8 to 11 s each on 4 vCPUs (AMD EPYC).", "PBEsol+U search for the lowest filling of the orbitals, 2 runs (22 atoms, spin-polarised, light settings): 5 s (16 k-points) and 35 s (12 k-points) on 4 vCPUs (AMD EPYC).", "PBEsol+U relaxation (22 atoms, 50 k-points, spin-polarised, 9 steps): 15 s on 16 vCPUs (AMD EPYC).", "PBEsol+U single point with band energies, 2 runs (22 atoms, 168 k-points, spin-polarised): 16 s (bands at 14 k-points) and 30 s (bands at 139 k-points) on 16 vCPUs (AMD EPYC).", "PBEsol+U DFPT permittivity and Born charges with their ground state (22 atoms, 72 k-points, 96-point k-mesh for the field's response in a reduced basis, spin-polarised): 6.6 min on 16 vCPUs (AMD EPYC).", "phonopy, phonon spectrum and thermal properties from given force constants (11 atoms): 5 s on 4 vCPUs (AMD EPYC).", "phonopy, phonon density of states from given force constants (11 atoms): 3 s on 4 vCPUs (AMD EPYC).", "phonopy, phonon dispersion from given force constants (11 atoms): 2 s on 4 vCPUs (AMD EPYC).", "Together these used 42 vCPU-hours."]}}